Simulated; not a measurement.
{"formula": "Rb3IrH6", "space_group": "Fm-3m", "property": "electric field gradients and quadrupole couplings", "method": {"name": "r²SCAN", "program": "dft", "known_error": "In our tests on 74 crystals, 83 quadrupole couplings of various elements lay typically 10% from the measured ones, and within 25% four times in five, though small ones can be far off."}, "notes": ["The gradients are for atoms at rest. Vzz is the tensor's principal value of largest size. A coupling is the size of eQVzz/h, for the isotope's tabulated quadrupole moment Q (Stone, IAEA, INDC(NDS)-0833, 2021). A site's number counts its element's sites in the structure's order.", "Spin–orbit coupling is left out, which can move the gradients at and beside Ir. In our tests it moved some heavy elements' by next to nothing, and Bi's in Bi₂Se₃ by over half.", "Our tests had no ²H.", "The remaining notes are on the crystal's structure and ground state.", "The gap in r²SCAN is typically 20 to 30% too narrow, by our tests.", "With spin–orbit coupling a gap in r²SCAN is usually too narrow, so it needn't be nearer the real one than the gap without."], "structure": {"cell": {"a": 8.681}, "sites": [["Rb", "4a", 0, 0, 0], ["Rb", "8c", 0.25, 0.25, 0.25], ["Ir", "4b", 0.5, 0.5, 0.5], ["H", "24e", 0.3071, 0, 0]], "relaxed_in": "r²SCAN", "starting_structure": "a calculated one from the Alexandria database"}, "values": {"sites": {"Rb1": {"Vzz_1e21_V_per_m2": 0.0}, "Rb2": {"Vzz_1e21_V_per_m2": 0.0}, "Ir": {"Vzz_1e21_V_per_m2": 0.0}, "H": {"Vzz_1e21_V_per_m2": 1.37, "asymmetry": 0.0, "Vzz_axis": "along ⟨100⟩ (towards a neighbouring Ir)", "isotope": "2H", "quadrupole_coupling_size_MHz": 0.095, "highest_NQR_line_MHz": 0.071}}}, "ground_state": {"method": "r²SCAN", "program": "dft", "energy_above_hull_meV_per_atom": 0, "magnetic_order": "none"}, "notes_on_the_results": {"notes": ["Among the atoms of H, Vzz lies along 3 different directions."]}, "run_times": {"this_property": ["r²SCAN single point with electric field gradients (10 atoms, 6×6×6 k-mesh): 8 s on 4 vCPUs (Intel Xeon)."]}}